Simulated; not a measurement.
{"formula": "C12H8O4", "space_group": "P-1", "property": "refractive index and optical absorption", "method": {"name": "r²SCAN+rVV10 by independent particles, moved to HSE06's gap, without excitons, local fields, phonons or spin–orbit coupling", "program": "dft", "known_error": "In our tests on three crystals of molecules or rare-gas atoms the refractive index was 6 to 9% too high, partly because their relaxed cells are denser than the measured ones."}, "notes": ["Local fields, which are strong in a molecule or a molecular ion, would lower the index most along its bonds, and can halve the birefringence, though they hardly changed a carbonate's.", "The onsets rest on HSE06's gap, which is too narrow in such crystals, and leave out excitons, which lower a real edge and so take back much of that error, or reverse it. In our two tests, that gap lay 0.3 and 0.4 eV above the measured edge of absorption.", "Coordinates of k are in the reciprocal axes of the conventional cell.", "The remaining notes are on the crystal's structure and ground state.", "In a crystal of molecules, the gap in r²SCAN+rVV10 was typically 35 to 45% narrower than by G₀W₀ in our tests."], "caution": "The crystal's structure or ground state is in some doubt; see the notes after the results.", "structure": {"cell": {"a": 3.636, "b": 6.235, "c": 9.678, "alpha": 87.64, "beta": 96.12, "gamma": 93.79}, "sites": [["C", "2i", -0.0643, 0.1024, 0.0137], ["C", "2i", -0.0654, 0.1624, 0.1531], ["C", "2i", 0.189, 0.7625, 0.0993], ["C", "2i", 0.0549, 1.0271, 0.261], ["C", "2i", 0.1845, 0.8256, 0.2339], ["C", "2i", 0.3216, 0.6806, 0.3496], ["H", "2i", -0.1671, 0.3164, 0.1737], ["H", "2i", 0.0537, 1.0729, 0.3675], ["H", "2i", 0.2915, 0.6079, 0.0806], ["H", "2i", 0.3752, 0.6366, 0.5481], ["O", "2i", 0.2672, 0.7414, 0.4737], ["O", "2i", 0.4767, 0.5156, 0.33]], "relaxed_in": "r²SCAN+rVV10", "starting_structure": "a measured one from the Crystallography Open Database"}, "values": {"refractive_index_at_long_wavelengths": 1.93, "electronic_permittivity": 3.73, "refractive_index_at_589_nm": 2.05, "refractive_index_at_589_nm_by_polarisation": {"at 28° from a": 1.53, "at 31° from b": 2.07, "at 24° from c": 2.44}, "birefringence_at_long_wavelengths": 0.733, "birefringence_at_589_nm": 0.906, "abbe_number": 9.1, "onset_of_direct_absorption_at_1_per_μm_eV": 3.23, "onset_above_band_gap_eV": 0.33, "onset_of_direct_absorption_at_10_per_μm_eV": 3.28, "direct_absorption_at_589_nm_per_μm": 0, "efficiency_of_an_ideal_solar_cell_0.5_μm_thick_by_direct_absorption_percent": 1.8}, "ground_state": {"method": "r²SCAN+rVV10", "program": "dft", "energy_above_hull_meV_per_atom": 167, "magnetic_order": "none"}, "notes_on_the_results": {"notes": ["Every transition is moved up by 0.62 eV, which makes the least direct gap 3.23 eV, as in HSE06. The band gap in HSE06 is 2.90 eV, and without phonons nothing is absorbed between the two.", "The transition across r²SCAN+rVV10's least direct gap, at the zone-boundary point k = (0, 0.5, 0), is weak: its Kane energy 2|p|²/m is 0.55 eV, as a mean over polarisations. The first transition at that point whose mean Kane energy is 1 eV or more lies 0.69 eV higher. But absorption is strong just above that gap, so the transition across the least direct gap doesn't describe the edge.", "Some polarisation reaches 1 per μm at 3.23 eV, and at 3.35 eV all of them do, a spread of 0.12 eV. The first polarisation lies at 33° from c and the last at 31° from b, 89° apart.", "Up to 10 eV, the mean ε₂, smoothed by 0.1 eV, has 5 peaks, of which the lowest in energy and the most prominent are 3.8 at 3.4 eV, 9.7 at 4.6 eV, 2.0 at 5.8 eV and 2.1 at 7.8 eV.", "Sunlight (AM1.5G) offers 2.4 mA/cm² above the band gap of 2.90 eV, of which a film 500 nm thick on a mirror, with no reflection at its front, absorbs 0.8 by direct transitions. With only the radiative loss of a perfect absorber with that gap, a film's efficiency would be 1.8%. With so indirect a gap a real film also absorbs with a phonon's help, as silicon does, and could be far more efficient.", "The remaining notes are on the crystal's structure and ground state.", "The crystal's relaxation moved far from the starting structure.", "Its volume ends 7% smaller and its cell's b ends 17% shorter than in the measured structure from which it began. The calculation leaves out thermal and zero-point expansion."]}, "run_times": {"this_property": ["HSE06 single point with band energies (24 atoms, 48 k-points, bands at 6 k-points): 16 s on 16 vCPUs (AMD EPYC).", "r²SCAN+rVV10 single point with independent-particle optics (24 atoms, 84 k-points, 42-point k-mesh for the optics, 96 bands, k·p interpolation between the k-points): 18 s on 16 vCPUs (AMD EPYC).", "r²SCAN+rVV10 single point with independent-particle optics (24 atoms, 84 k-points, 1 k-point for the optics, 34 empty bands): 13 s on 16 vCPUs (AMD EPYC).", "Together these used 13 vCPU-minutes."]}}